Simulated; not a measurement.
{"formula": "CeFe4P12", "space_group": "Im-3", "property": "relaxed structure and ground state", "method": {"name": "r²SCAN+D3", "program": "dft", "in_general": "The crystal is relaxed with density functional theory in a plane-wave PAW code, using r²SCAN+D3, with spin. That is r²SCAN, a meta-GGA functional, with the D3(BJ) correction for dispersion forces. DFT starts from a learned potential's guess (PET-MAD or PET-OMat) where that lies near the starting structure, and from the starting structure too where the guess goes far. A few collinear magnetic orders are tried wherever a moment survives, and the relaxation keeps the starting symmetry unless such an order lowers it. All this is at 0 K, for perfectly ordered crystals, without zero-point energy, spin–orbit coupling or a Hubbard U. D3 adds an attraction between pairs of atoms, whose strength goes by their elements and their numbers of neighbours. It is used with Becke–Johnson damping and without its three-body term. D4 has one, but its pair terms differ too, since they depend on charges and have other fitted numbers. In the binding between layers, chains or molecules, that difference outweighed the triples in about half of 38 crystals that we compared. For some elements the pairs' strength can change abruptly with the number of neighbours, which put steps of up to 75 meV per atom in the energies of their measured crystals as we scaled the cells. Such steps turned up with Cr, Mn, Fe, Co, Ni, Ge, Mo, Tc, Ru, Pd, In, Sn, W, Re, Tl and Pb, though seldom with some of them.", "caveats": ["r²SCAN puts the magnetic metals Cr, Fe and Co too low in energy beside many of their compounds, so one that has been made can seem unstable, most of all where that element is among its competing phases. In our tests, the formation energies of CoSb, Co₂P, Zr₂Co, HfCo₂, FeGe, FeSi and Cr₃Si lay about 0.1 to 0.2 eV per atom above measured ones, but those of Pt's alloys with Cr or Fe (CrPt₃, FePt, FePt₃ and Fe₃Pt) lay about as far below."]}, "notes": ["r²SCAN leaves the 4f electron of trivalent Ce at the Fermi level, which can make an insulator a metal. A partly filled 4f shell has several states in r²SCAN, and a calculation can end in one that is up to 0.1 eV per atom above the lowest. r²SCAN puts the magnetic metals Cr, Fe and Co too low in energy beside many of their compounds, so one that has been made can seem unstable, most of all where that element is among its competing phases. In our tests, the formation energies of CoSb, Co₂P, Zr₂Co, HfCo₂, FeGe, FeSi and Cr₃Si lay about 0.1 to 0.2 eV per atom above measured ones, but those of Pt's alloys with Cr or Fe (CrPt₃, FePt, FePt₃ and Fe₃Pt) lay about as far below.", "The dispersion term of r²SCAN+D3 can change abruptly with an atom's number of neighbours. As we scaled measured crystals' cells, this put steps of up to 43 meV per atom in the energies of some with Fe. We didn't check this crystal or its elements' references for such a step. One could make its cell and energy wrong."], "values": {"volume_Å3_per_atom": 13.53, "density_g_per_cm3": 5.31, "formation_energy_eV_per_atom": -0.655, "band_gap_eV": 0.58, "least_direct_gap_eV": 0.64, "magnetic_order": "none"}, "structure": {"cell": {"a": 7.72}, "sites": [["Ce", "2a", 0, 0, 0], ["Fe", "8c", 0.25, 0.25, 0.25], ["P", "24g", 0, 0.1512, 0.3514]], "relaxed_in": "r²SCAN+D3", "starting_structure": "a calculated one from the Materials Project", "before_relaxation": {"space_group": "Im-3", "cell": {"a": 7.751}, "sites": [["Ce", "2a", 0, 0, 0], ["Fe", "8c", 0.25, 0.25, 0.25], ["P", "24g", 0, 0.1509, 0.3515]]}}, "notes_on_the_results": {"notes": ["Relaxed CeFe₄P₁₂: space group Im-3, 17 atoms in the primitive cell, 13.53 Å³ per atom, 5.31 g/cm³", "Neighbours: Ce has 12 P at 2.95 Å and 8 Fe at 3.34 Å [distorted CeP₁₂ icosahedron]. Fe has 6 P at 2.22 Å and 2 Ce at 3.34 Å [FeP₆ octahedron, angles 83 to 97°]. P has 2 Fe at 2.22 Å, 2 P at 2.29 and 2.33 Å and 1 Ce at 2.95 Å. The shortest Fe–Fe distance is 3.86 Å.", "Formation energy: −0.655 eV per atom, from fcc Ce (space group Fm-3m), ferromagnetic bcc Fe (space group Im-3m) and black P (space group Cmce; measured enthalpies usually start from red P or else from white P, which lies higher).", "Magnetism: no moments survive from a start with parallel spins.", "Band gap (r²SCAN+D3): 0.58 eV, indirect, from Γ to a point near k = (0.46, 0, 0.33). The least direct gap is 0.64 eV, at Γ. Here k is in the reciprocal axes of the conventional cell."]}, "run_times": {"this_calculation": ["r²SCAN+D3 single point, 2 runs (17 atoms): 28 s (6×6×6 k-mesh) and 4.1 min (4×4×4 k-mesh, spin-polarised) on 4 vCPUs (Intel Xeon).", "r²SCAN+D3 relaxation (17 atoms, 5×5×5 k-mesh, 5 steps): 9 s on 16 vCPUs (AMD EPYC).", "r²SCAN+D3 single point with band energies, 3 runs (17 atoms, 5×5×5 k-mesh): from 20 s (bands at 16 k-points) to 22 s (bands at 19 k-points) on 4 vCPUs (Intel Xeon), summing to 63 s.", "s-dftd3, D3 dispersion energies at several volumes (17 atoms): 1 s on 4 vCPUs (Intel Xeon).", "Together these used 25 vCPU-minutes."]}}